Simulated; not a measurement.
{"formula": "GdO(NO3)", "space_group": "Aem2", "property": "magnetic ordering temperature, exchange couplings and magnons", "method": {"name": "r²SCAN+rVV10 fit to collinear orders' energies, with a classical Monte Carlo", "program": "The DFT code and UppASD 6.0.2", "known_error": "Our tests had too few crystals with such spins to give its error."}, "notes": ["These values belong to the calculated collinear order, which may well not be the real one, and another order would have others.", "The couplings are from the energies of collinear orders, with the relaxed crystal held. 13 runs were made, in cells of up to 24 atoms. The k-meshes have 32 to 64 points.", "The magnons are from linear spin-wave theory without anisotropy.", "The Curie–Weiss temperature is much rougher than an ordering temperature, and can have the wrong sign where couplings compete.", "A coupling's neighbours are the number of such pairs that an atom of its first site has, on average.", "The model lacks the coupling between spins two steps apart along a row of neighbours that repeats every 3.94 Å. Where other fits of ours had such a coupling, it made 23 of 149 otherwise stable orders unstable, so a spiral isn't ruled out for the crystal.", "With the same couplings, quantum spins S would have mean-field and Curie–Weiss temperatures (S + 1)/S times as large as these classical ones.", "The model leaves out the spins' dipolar energy, which matters where they order at a few kelvin.", "The remaining notes are on the crystal's structure and ground state.", "The gap in r²SCAN+rVV10 is typically 20 to 30% too narrow, by our tests.", "r²SCAN+rVV10 can choose the wrong magnetic order, or give one to a crystal that really has none."], "caution": "Some of these results are doubtful; see the notes after them.", "values": {"neel_temperature_K": 5.9, "mean_field_temperature_K": 15, "curie_weiss_temperature_K": -18, "model_keeps_the_order": true, "magnon_bandwidth_meV": 1.1, "fastest_magnon_speed_km_per_s": 0.33, "slowest_magnon_speed_km_per_s": 0.02, "mean_spins_with_what_they_induce_μB": {"Gd": 7.0}, "chief_couplings": [{"pair": "Gd–Gd", "distance_Å": 3.61, "neighbours": 2, "spins": "opposed", "J_meV": -1.1}, {"pair": "Gd–Gd", "distance_Å": 3.65, "neighbours": 2, "spins": "opposed", "J_meV": -1.02}, {"pair": "Gd–Gd", "distance_Å": 3.94, "neighbours": 4, "spins": "parallel", "J_meV": -0.08}, {"pair": "Gd–Gd", "distance_Å": 5.53, "neighbours": 2, "spins": "parallel", "J_meV": -0.02}, {"pair": "Gd–Gd", "distance_Å": 7.67, "neighbours": 2, "spins": "opposed", "J_meV": 0.0}]}, "structure": {"cell": {"a": 9.474, "b": 5.526, "c": 5.626}, "sites": [["Gd", "4c", 0.1225, 0.25, 0], ["N", "4c", 0.3508, 0.25, 0.3798], ["O", "4a", 0, 0, 0.2404], ["O", "4c", 0.4552, 0.25, 0.4978], ["O", "8d", 0.2895, 0.0548, 0.309]], "relaxed_in": "r²SCAN+rVV10", "starting_structure": "a calculated one, made by putting other elements into a structure from the Materials Project or the Crystallography Open Database and relaxing it with the learned potential PET-OMat"}, "ground_state": {"method": "r²SCAN+rVV10", "program": "dft", "energy_above_hull_meV_per_atom": 0, "magnetic_order": "antiferromagnetic"}, "notes_on_the_results": {"notes": ["They are fitted to E = −Σ J e·e over pairs of unit vectors, so a positive J favours parallel spins. There are 5 couplings, out to 7.7 Å, which take in those of longer bonds. The fit has no separate term for 3 bonds within that reach, the shortest at 5.63 Å, so their couplings are either missing or taken in by others. The fit misses the energies by 0.00 meV per spin, where those energies span 4.2 meV per spin.", "All of one atom's couplings add up to: Gd +3.86 meV. In such a sum each counts as positive where it favours this order. In the model, parallel spins lie 4.2 meV per spin above this order, with the structure held.", "In the model this order is stable against every small turn, so no spiral, canting or other order lies lower.", "In one direction its order has next to no stiffness, since its layers or chains are hardly coupled or since couplings cancel, and a lone layer or chain of such spins never quite orders. So the Monte Carlo's figure is only an estimate: the temperature at which the order spreads across the finite sample that was simulated, or across one of its layers. Whether and where the real crystal orders would depend on its anisotropy and on quantum fluctuations, which are left out.", "The remaining notes are on the crystal's structure and ground state.", "The crystal's relaxation moved far from the starting structure."]}, "run_times": {"this_property": ["r²SCAN+rVV10 single point, 11 runs (spin-polarised): from 21 s (12 atoms, 64 k-points) to 34 s (24 atoms, 36 k-points) on 4 vCPUs (Intel Xeon), summing to 5.0 min.", "r²SCAN+rVV10 single point, 2 runs (24 atoms, 36 k-points, spin-polarised): 17 s each on 16 vCPUs (Intel Xeon).", "UppASD, classical Heisenberg Monte Carlo temperature scan with the model's ground state and spin waves (2 spins and 12 couplings per cell, supercells of some thousands of spins): 30 s on 16 vCPUs (AMD EPYC).", "Together these used 37 vCPU-minutes."]}}